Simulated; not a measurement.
{"formula": "InGa3N4", "space_group": "P-43m", "property": "point defect", "of": {"defect": "In vacancy"}, "method": {"name": "r²SCAN supercell at one k-point, searched from several starting structures in PBEsol, corrected for its size, and set against HSE06's band edges", "program": "VASP 6.6.1, with our DFT code for the band edges and the permittivity, and pydefect 0.10.1 for the correction", "known_error": "This sort of defect wasn't checked systematically, but donors' levels deeper than 0.1 eV were 0.4 eV from measured ones on average, and anion vacancies' 0.6 eV, and localised holes were up to 0.8 eV too deep; formation energies were 0.5 eV off for Schottky and Frenkel pairs, nearly all in halides, and a like calculation of neutral oxygen vacancies was 0.8 eV off."}, "notes": ["At a charge of −1 or above, the vacancy's holes can bond the anions around it in many ways. So further starting structures brought those anions together, or moved one towards the empty site. The most promising new structures, if any, were also relaxed in r²SCAN, and count where it finds them clearly lower. A still lower one isn't ruled out.", "The remaining notes are on the crystal's structure and ground state.", "The gap in r²SCAN is typically 20 to 30% too narrow, by our tests."], "caution": "Some of these results are doubtful; see the notes after them.", "structure": {"cell": {"a": 4.623}, "sites": [["In", "1a", 0, 0, 0], ["Ga", "3c", 0, 0.5, 0.5], ["N", "4e", 0.2645, 0.2645, 0.2645]], "relaxed_in": "r²SCAN", "starting_structure": "a calculated one from the Alexandria database"}, "values": {"host_band_gap_eV": 2.14, "stable_charges": null, "transition_levels": [{"charges": "+3/+1", "above_valence_band_eV": null, "below_conduction_band_eV": null}, {"charges": "+1/0", "above_valence_band_eV": null, "below_conduction_band_eV": null}, {"charges": "0/-1", "above_valence_band_eV": 1.56, "below_conduction_band_eV": 0.58}, {"charges": "-1/-2", "above_valence_band_eV": null, "below_conduction_band_eV": null}], "formation_energy_with_fermi_level_at_valence_band_top_eV": {"+3": 3.84, "+2": 5.12, "+1": null, "0": 5.8, "-1": 7.37, "-2": 9.41, "-3": 11.84}, "formation_energy_with_fermi_level_in_mid_gap_eV": 5.8, "growth_for_these_energies": {"chemical_potentials_from_elements_at_0_K_eV": {"In": 0.0}, "in_equilibrium_with": ["the phases into which the crystal would decompose, in its place", "elemental In", "solid InN from the Materials Project"]}, "unpaired_electrons": {"+3": 0, "+1": 0, "0": 3, "-1": 2, "-2": 1}, "capture_of_a_carrier": {"charge_before": -1, "captures": "hole", "zero_phonon_line_eV": 1.56, "relaxation_energy_eV": 0.39, "mean_phonon_energy_meV": 44, "huang_rhys_factor": 8.9, "classical_barrier_to_nonradiative_capture_eV": 0.86, "emission_peak_if_radiative_eV": 1.17, "emission_width_at_300_K_eV": 0.37}}, "ground_state": {"method": "r²SCAN", "program": "our DFT code", "energy_above_hull_meV_per_atom": 55, "magnetic_order": "none"}, "notes_on_the_results": {"notes": ["Charges from +3 to −3 were calculated, in a supercell of 72 atoms whose images lie 10.3 Å apart. There, at one mean-value k-point, away from Γ, VASP relaxed 41 defect structures with PBEsol, and then, with r²SCAN, the best at each charge that the defect held. A relaxation stops, often at its first step in the second functional, once it is predicted to gain under 4 meV more in the first or 8 meV in the second, and that gain is counted. One that runs out of steps may have up to 50 meV left. The size correction (after Kumagai and Oba) uses a static permittivity of 11.0.", "Aligned by the mean electrostatic potential, HSE06's valence-band top lies 0.53 eV below r²SCAN's, and its conduction-band bottom 0.24 eV above r²SCAN's, whose gap is 1.37 eV with the supercell's settings. Unless it is said below, a deep level stays put while those edges move, so its depth changes by that edge's shift.", "The level (−1/−2) isn't settled, since if the localised hole comes out too deep, it comes out too near the valence band. The crossing (−1/−3) doesn't depend on that, and lies 2.24 eV above the valence-band top.", "At a charge of −3, its 4 nearest N (at first 2.12 Å away) move by under 0.05 Å on average. At a charge of −1, with two unpaired electrons and 69% of the atoms' spin on two N, its 4 nearest N (at first 2.12 Å away) move about 0.05 Å outwards. At a charge of 0, with three unpaired electrons and 79% of the atoms' spin on four N, its 4 nearest N (at first 2.12 Å away) move about 0.05 Å outwards. At a charge of +3, one N atom nearby moves 2.3 Å, into the empty site, and then has 3 N at 1.54 Å. At a charge of −2 the defect has the localised hole. 64% of its orbital is on one N. The N's 3 bonds to Ga, of 1.89 Å, lengthen by 0.06 Å.", "At a charge of +1 it or the atoms near it can rearrange, but the best such structure that was found misses being stable by 0.65 eV where it comes nearest: one N atom nearby moves 1.2 Å, and then has 1 N at 1.26 Å, while one other N atom moves 1.2 Å.", "By these energies the crystal can't form from N₂ at 1000 K and 1 bar (−1.03 eV for N), so, of the growths that its competing phases allow, the one that needs the least of that gas is taken, whether or not it is the best. These energies put the crystal 55 meV per atom above its competing phases of other formulas, so it is taken as level with them, which narrows the chemical potentials' range or fixes them.", "At a charge of −1 the defect can capture a hole from the valence-band top, which frees 1.56 eV. The atoms then move, by 2.0 amu^½ Å in mass-weighted distance, and give 0.39 eV to phonons, so the emission peaks at 1.17 eV. Of that relaxation, 0.14 eV is the correction for the cell's size, mostly for the ions' polarisation beyond it. The motion and its forces are only those within the cell. By the forces that set off that motion, the phonons' mean energy is 44 meV, and so the Huang–Rhys factor is 8.9. That makes the band 0.31 eV wide at half its height in the cold, and 0.37 eV at 300 K. The two states' parabolas cross 0.86 eV up, which is the classical barrier to capture without light. Any error in HSE06's gap passes into these energies. Stiff modes rule the phonons' mean energy, so the Huang–Rhys factor is a lower bound. In our tests in GaN, this method's emission peaks were 0.15 to 0.9 eV too low.", "The closed shell at a charge of +1 came out unstable beside a stable open one, from whose structure it wasn't started. So a lower form or spin of it may have been missed, and its energy and levels aren't settled. With the Fermi level at the valence-band top, Ga on In's site and a distant vacancy of Ga together cost 0.6 eV less, so there this vacancy may turn into such a pair.", "These numbers aren't settled, and are only for information. The charges that came out stable are +3, 0, −1 and −2. With the Fermi level at the valence-band top, the formation energy came out at 5.80 eV at a charge of +1. Counted from the valence-band top, the runs put the level (+3/0) at 0.65 eV and the level (−1/−2) at 2.05 eV.", "No growth is in equilibrium with so unstable a crystal. Its own atoms' chemical potentials are on average 0.05 eV higher than those that are used, and one element's may be many times that, which would shift the formation energies, but not the levels.", "The size correction reaches 2.8 eV, so the energy at a charge of −3 is less sure. Each charge's spin was chosen at a k-point that splits degenerate levels, and in PBEsol unless another came close there, so a higher one may be the true one. At a charge of +3 it has in effect become N on In's site beside a vacancy of N. No barrier to that change was calculated, so a plain vacancy may persist, with other levels. Only the nearest neighbours are listed, so longer bonds may be left out."]}, "run_times": {"this_property": ["Our DFT code, r²SCAN single point (8 atoms, 5×5×5 k-mesh): 5 s on 4 vCPUs (Intel Xeon Platinum 8375C).", "Our DFT code, HSE06 single point (8 atoms, 128 k-points): 11 s on 16 vCPUs (AMD EPYC).", "Our DFT code, r²SCAN single point with band energies (8 atoms, 256 k-points, bands at 4 k-points): 3 s on 4 vCPUs (Intel Xeon 6975P-C).", "Our DFT code, r²SCAN DFPT Γ-point phonons, permittivity and Born charges with their ground state (8 atoms, 256 k-points, further k-points of its own for the field's response): 55 s on 4 vCPUs (Intel Xeon 6975P-C).", "pydefect, finite-size charge corrections, 46 runs: 1 to 3 s each on 4 vCPUs (AMD EPYC), summing to 96 s.", "Its runs, timed or not, include those on the perfect crystal, and any on an element, but not those behind its hull of competing phases."]}}